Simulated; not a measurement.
{"formula": "Ag2HgGeS4", "space_group": "I-42m", "property": "relaxed structure and formation energy", "method": {"name": "r²SCAN", "program": "dft", "known_error": "On compounds other than oxides and halides in our tests, it missed measured formation enthalpies by 0.06 eV per atom and volumes by 1.6% on average. Its competing phases and elements may have used any of our builds. Put on one zero, their energies agreed within 0.13 meV per atom in nine of ten, but about one magnetic run in fifty ended in another state."}, "notes": ["A learned potential took the relaxation's first steps, and DFT finished it. No distortion of lower symmetry was looked for, except any that an order of spins or orbitals brings, so the crystal may be unstable against one.", "The values with spin–orbit coupling rest on a further run, with no atom moved. All the others leave it out.", "The hull is built from a list of measured and predicted phases of these elements, in the same method. Most of those were relaxed by a learned potential and then loosely by DFT, which in a few left the potential's cell as it was.", "In our tests the cohesive energies of 22 transition metals missed by 0.4 eV per atom on average, and a compound carries its elements' errors in proportion.", "r²SCAN puts Cu's and Ag's filled d levels too high, so such a compound's gap is typically 0.6 to 1.1 eV too narrow, and can close."], "caution": "Some of these results are doubtful; see the notes after them.", "values": {"formation_energy_eV_per_atom": -0.288, "energy_above_hull_meV_per_atom": 11, "cohesive_energy_eV_per_atom": 3.03, "band_gap_eV": 0.55, "gap_is_direct": true, "least_direct_gap_eV": 0.55, "density_g_per_cm3": 5.53, "volume_Å3_per_atom": 23.15, "magnetic_order": "none", "formation_energy_with_spin_orbit_eV_per_atom": -0.289, "band_gap_with_spin_orbit_eV": 0.52, "least_direct_gap_with_spin_orbit_eV": 0.52, "dimensions_of_bonding": 3, "is_polar": false, "nearest_neighbours_Å": {"Ge–S": 2.24, "Ag–S": 2.54, "Hg–S": 2.59}, "neighbours": {"Ag": "4 S at 2.54 Å [AgS₄ tetrahedron, angles 104 to 112°]", "Hg": "4 S at 2.59 Å [HgS₄ tetrahedron, angles 106 to 117°]", "Ge": "4 S at 2.24 Å [GeS₄ tetrahedron, angles 105 to 112°]", "S": "1 Ge at 2.24 Å, 2 Ag at 2.54 Å and 1 Hg at 2.59 Å"}, "shortest_distances_of_other_pairs_Å": {"Ag–Ag": 3.98, "Hg–Ge": 3.98}, "lowest_mixture_of_other_formulas": [{"formula": "Ag4HgGe2S7", "space_group": "Cc", "share_of_atoms": 0.875, "formation_energy_eV_per_atom": -0.297, "structure_is_from": "the Materials Project"}, {"formula": "HgS", "space_group": "P3_221", "share_of_atoms": 0.125, "formation_energy_eV_per_atom": -0.24, "structure_is_from": "the Materials Project"}], "energy_above_that_mixture_meV_per_atom": 2}, "measured": ["Measured on Ag2HgGeS4 (orthorhombic): density 5.629 g/cm³ (X-ray density).", "Measured on Ag2HgGeS4 (orthorhombic): density 5.629 g/cm³ (calculated from X-ray cell)."], "structure": {"cell": {"a": 5.627, "c": 11.701}, "sites": [["Ag", "4d", 0, 0.5, 0.25], ["Hg", "2a", 0, 0, 0], ["Ge", "2b", 0, 0, 0.5], ["S", "8i", 0.2232, 0.2232, 0.3837]], "relaxed_in": "r²SCAN", "before_relaxation": {"source": "a calculated one from the Alexandria database", "space_group": "I-42m", "cell": {"a": 5.701, "c": 11.728}, "sites": [["Ag", "4d", 0, 0.5, 0.25], ["Hg", "2a", 0, 0, 0], ["Ge", "2b", 0, 0, 0.5], ["S", "8i", 0.2232, 0.2232, 0.3827]]}}, "notes_on_the_results": {"notes": ["With a gap as narrow as this crystal's, r²SCAN can put the wrong valley lowest, as it does in Ge.", "Through its 4 S, Ag shares corners with 4 Ag (Ag–S–Ag 103°), 4 Hg and 4 Ge. Through its 4 S, Hg shares corners with 8 Ag and 4 Ge. Through its 4 S, Ge shares corners with 8 Ag and 4 Hg.", "The formation energy is relative to fcc Ag, solid Hg, diamond Ge and orthorhombic S₈.", "The crystal lies 11 meV per atom above another structure of this formula, one from the Materials Project in space group Pc. That structure has a formation energy of −0.299 eV per atom and 23.2 Å³ per atom, and is listed with 16 atoms in its primitive cell. On its own mesh of k-points, that structure's gap is 0.9 eV in r²SCAN (a full calculation, which looks between those k-points, may find it up to 1 eV narrower, or closed).", "No moments survive from a start with parallel spins.", "The band gap is direct, at Γ."]}, "run_times": {"relaxation_and_ground_state": ["The learned potential PET-MAD, first guess at the structure, which DFT may not use (8 atoms): 13 s on 4 vCPUs (Intel Xeon).", "r²SCAN single point, 4 runs (8 atoms): from 6 s (75 k-points) to 13 s (256 k-points) on 4 vCPUs, summing to 44 s.", "r²SCAN relaxation (8 atoms, 5×5×5 k-mesh, 4 steps): 17 s on 4 vCPUs (Intel Xeon).", "r²SCAN single point with band energies, 2 runs (8 atoms, 147 k-points): 10 s (bands at 3 k-points) and 18 s (bands at 70 k-points) on 4 vCPUs.", "r²SCAN+SOC single point with band energies (8 atoms, 75 k-points, bands at 8 k-points): 19 s on 4 vCPUs (AMD EPYC).", "Together these used 8.1 vCPU-minutes."]}}